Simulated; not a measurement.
{"formula": "AgGa", "space_group": "P-6m2", "property": "Bader charges", "method": {"name": "r²SCAN, with Bader's analysis of the density", "program": "our DFT code", "known_error": "In our tests on over 100 crystals, our DFT code's and VASP's mean charges of an element differed by 0.01 e in the median, and by about 0.3 e at most, in perchlorates, where our DFT code's match a calculation with all the electrons."}, "notes": ["A Bader charge is not an oxidation state: in a salt it's usually smaller, and in an alloy it also counts how the atoms share the space.", "Our own script averages the atoms' charges, and gives any maximum of the density on a bond between two like atoms of a non-metal or metalloid to those atoms.", "Electrons between the atoms, as in an electride, count as an atom's unless the density has a maximum there."], "caution": "The crystal's structure or ground state is in some doubt; see the notes after the results.", "values": {"mean_charges_e": {"Ag": -0.13, "Ga": 0.13}, "mean_basin_volumes_Å3": {"Ag": 17.7, "Ga": 16.2}}, "structure": {"cell": {"a": 2.967, "c": 4.449}, "sites": [["Ag", "1a", 0, 0, 0], ["Ga", "1d", "1/3", "2/3", 0.5]], "relaxed_in": "r²SCAN", "starting_structure": "a calculated one from the Open Quantum Materials Database"}, "ground_state": {"method": "r²SCAN", "program": "our DFT code", "energy_above_hull_meV_per_atom": 50, "magnetic_order": "none"}, "notes_on_the_results": {"notes": ["The remaining notes are on the crystal's structure and ground state.", "Another structure of this formula, one built by analogy with a form of AuGa, in space group Pnma, lies 23 meV per atom below the crystal."]}, "run_times": {"this_property": ["Our DFT code, r²SCAN single point with Bader charges (2 atoms, 7,260 k-points): 10 s on 4 vCPUs (AMD EPYC)."]}}